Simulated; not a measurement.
{"formula": "CaY3S4", "space_group": "Pmmm", "property": "plasma frequency and Fermi velocity", "method": {"name": "r²SCAN", "program": "The DFT code and BoltzTraP2 26.3.1", "known_error": "In our tests on 28 metals, its plasma frequencies missed the measured ones by 13% in the median and were mostly too high, most of all in the magnets Fe and FeSn, at 1.7 and 2.6 times the measured."}, "notes": ["BoltzTraP2 interpolated the bands from 531 irreducible k-points. The sums over the Fermi surface are at 300 K, without spin–orbit coupling. The plasma frequency is Drude's, unscreened. All electrons are taken to have one mean free path λ, which isn't calculated. Correlations that make electrons heavier are left out."], "values": {"plasma_frequency_eV": 4.89, "rms_fermi_velocity_1e5_m_per_s": 7.49, "resistivity_times_mean_free_path_1e-16_ohm_m2": 16.2, "lowest_plasma_frequency_eV": 3.16, "highest_plasma_frequency_eV": 5.96, "resistivity_times_mean_free_path_along_best_axis_1e-16_ohm_m2": 11.6, "resistivity_times_mean_free_path_along_worst_axis_1e-16_ohm_m2": 34.9}, "structure": {"cell": {"a": 3.925, "b": 5.544, "c": 7.889}, "sites": [["Ca", "1a", 0, 0, 0], ["Y", "1c", 0, 0, 0.5], ["Y", "2t", 0.5, 0.5, 0.2607], ["S", "1e", 0, 0.5, 0], ["S", "1g", 0, 0.5, 0.5], ["S", "2s", 0.5, 0, 0.2512]], "relaxed_in": "r²SCAN", "starting_structure": "a calculated one, made by putting other elements into a structure from the Materials Project or the Crystallography Open Database and relaxing it with the learned potential PET-OMat"}, "ground_state": {"method": "r²SCAN", "program": "dft", "energy_above_hull_meV_per_atom": 9, "magnetic_order": "none"}, "notes_on_the_results": {"notes": ["The plasma frequency is 5.96 eV along b, 5.13 along a and 3.16 along c, with a root mean square of 4.89. On their own k-mesh, these sums have 0.35 states per eV and atom at the Fermi level.", "The resistivity times λ is 11.6 × 10⁻¹⁶ Ω m² along b, 14.2 along a and 34.9 along c, with a harmonic mean of 16.2."]}, "run_times": {"this_property": ["r²SCAN single point with band energies (8 atoms, 280 k-points, bands at 84 k-points): 13 s on 4 vCPUs (AMD EPYC).", "r²SCAN single point with band energies, 4 runs (8 atoms, 280 k-points): from 7 s (bands at 210 k-points) to 12 s (bands at 320 k-points) on 16 vCPUs (AMD EPYC), summing to 39 s.", "BoltzTraP2, band interpolation and Boltzmann transport, 3 runs (8 atoms, 4 bands): from 6 s (84 irreducible k-points) to 9 s (531 irreducible k-points) on 4 vCPUs (AMD EPYC), summing to 22 s.", "Together these used 13 vCPU-minutes."]}}